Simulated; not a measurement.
{"formula": "Bi2ZnS4", "space_group": "Fd-3m", "property": "orbital make-up of the electronic states", "method": {"name": "r²SCAN+rVV10, with Löwdin's projections of the states", "program": "our DFT code", "known_error": "In our tests on 61 crystals, our DFT code and VASP agreed within 0.05 eV on a centre and 1 point on a share nine times in ten, but another choice of orbitals often changes a share by 10 to 60% of itself, and typically moves a centre by 0.1 eV, or by 0.3 for an early metal's d and 0.7 for a metal's p."}, "notes": ["Our DFT code projects the states on free atoms' orbitals, made orthogonal by Löwdin's method, and our own script averages over energy, so counts and shares are approximate.", "A shell's centre is the mean energy of the middle 80% of its filled states, over all its element's atoms, and its marks are the means around their 10% and 90% points. Its count includes its share of the bonds, so a formally empty shell has one too.", "In our tests against measurement (in arXiv:1505.05245 and arXiv:2007.11150), r²SCAN put the d states of Zn and Cd 1.6 to 3.2 eV too high.", "Energies are from the valence-band top, and states are counted down to −17 eV. A shell may have gaps between its marks, so its centre is a mean and needn't be a level. Weight in a distant band can pull a mark far out, and the centre too.", "The shares of the highest filled and the lowest empty state are means over any states that are degenerate with them. Those within 0.3 eV can differ, since a flatter band nearby can outweigh that state.", "These states are calculated without spin–orbit coupling, which would split Bi 6p.", "The remaining notes are on the crystal's structure and ground state.", "Without spin–orbit coupling, the gap in r²SCAN+rVV10 of a compound of Pb, Bi or Po can be far wider than the real one, as it is in PbTe and Bi₂Te₃.", "With spin–orbit coupling a gap in r²SCAN+rVV10 is usually too narrow, so it needn't be nearer the real one than the gap without."], "caution": "Some of these results are doubtful; see the notes after them.", "structure": {"origin_choice": 2, "cell": {"a": 11.141}, "sites": [["Bi", "16c", 0, 0, 0], ["Zn", "8b", 0.375, 0.375, 0.375], ["S", "32e", 0.2522, 0.2522, 0.2522]], "relaxed_in": "r²SCAN+rVV10", "starting_structure": "a calculated one from the Alexandria database"}, "values": {"filled_shells": {"Bi 6s": {"electrons_per_atom": 2.0, "centre_eV": -9.8, "lower_mark_eV": -13.6, "upper_mark_eV": -1.9}, "Bi 6p": {"electrons_per_atom": 2.1, "centre_eV": null, "lower_mark_eV": null, "upper_mark_eV": -2.0}, "Zn 3d": {"electrons_per_atom": 10.0, "centre_eV": -6.51, "lower_mark_eV": -6.6, "upper_mark_eV": -6.1}, "S 3p": {"electrons_per_atom": 4.8, "centre_eV": -2.32, "lower_mark_eV": -5.2, "upper_mark_eV": -0.5}}, "shares_within_0.3_eV_of_the_valence_band_top_percent": {"S 3p": 83, "Bi 6s": 13, "Zn 3d": 1, "Bi 6p": 1, "the rest": 2}, "shares_within_0.3_eV_of_the_conduction_band_bottom_percent": {"Bi 6p": 37, "S 3p": 10, "the rest": 52}, "shares_of_the_highest_filled_state_percent": {"S 3p": 85, "Bi 6s": 13, "Bi 6p": 1, "the rest": 1}, "shares_of_the_lowest_empty_state_percent": {"Bi 6p": 39, "S 3p": 3, "the rest": 57}}, "ground_state": {"method": "r²SCAN+rVV10", "program": "our DFT code", "energy_above_hull_meV_per_atom": 91, "magnetic_order": "none"}, "notes_on_the_results": {"notes": ["Part of Bi 6p lies far down, among the s bands, which pull its lower mark down to −12.6 eV, and can pull its centre too, which comes out at −4.53 eV, so neither is given as a value.", "The rest of the states lies in shells that aren't named, such as most elements' outer s, or in no orbital, as between the atoms. At the conduction-band bottom it is so large that the named shells are a poor description. Most metals' empty p shells aren't projected on, so their neighbours' counts and shares take in part of that weight.", "The remaining notes are on the crystal's structure and ground state.", "Another structure of this formula, one built by analogy with a form of Bi₂HgS₄, in space group C2/m, lies 26 meV per atom below the crystal."]}, "run_times": {"this_property": ["Our DFT code, r²SCAN+rVV10 single point with density of states (14 atoms, 5×5×5 k-mesh, 9×9×9 k-mesh for the density of states): 13 s on 16 vCPUs (AMD EPYC)."]}}